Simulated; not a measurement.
{"formula": "TiMnCo", "space_group": "Imma", "property": "magnetic ground state among collinear orders", "method": {"name": "r²SCAN", "program": "dft", "known_error": "On metals of V to Ni other than oxides and halides in our tests, it told rightly whether a magnet has a net moment or is an antiferromagnet in 82 of 96, made strong magnets' net moments 14% too large on average, and gave moments to 13 of 22 that have no magnetic order. Its competing phases and elements may have used any of our builds. Put on one zero, their energies agreed within 0.13 meV per atom in nine of ten, but about one magnetic run in fifty ended in another state."}, "notes": ["The moments are spins alone, and a site's is that within a sphere whose radius is about 0.4 of its atom's shortest bond.", "Moments that are too large can reverse the polarisation's sign, as they do in iron.", "r²SCAN puts the magnetic metals Cr, Fe and Co too low in energy beside many of their compounds, so one that has been made can seem unstable, most of all where that element is among its competing phases.", "In our tests r²SCAN made most magnetic metals' net moments too large, a few by over half. A weak moment can be several times too large, and even a large one may not be real."], "caution": "Some of these results are doubtful; see the notes after them.", "structure": {"cell": {"a": 5.088, "b": 4.806, "c": 6.641}, "sites": [["Ti", "4e", 0, 0.25, 0.6335], ["Mn", "4c", 0.25, 0.25, 0.25], ["Co", "4a", 0, 0, 0]], "relaxed_in": "r²SCAN", "starting_structure": "a calculated one from the Alexandria database"}, "values": {"magnetic_order": "ferrimagnetic", "kind_of_order_is_decided_in_this_method": true, "net_moment_μB_per_formula_unit": 3.04, "magnetisation_T": 0.87, "site_moments_μB": {"Ti": -1.04, "Mn": 2.98, "Co": 1.56}, "spin_polarisation_at_fermi_level_percent": -7, "list_of_orders": [{"order": "parallel spins on Mn and Co with Ti opposed", "energy_meV_per_magnetic_atom": 0}, {"order": "spins opposed in none of the Co–Co pairs at 2.40 Å, half of the Co–Mn pairs at 2.41 Å and all of the Mn–Mn pairs at 2.54 Å (0.9 μB on Co)", "energy_meV_per_magnetic_atom": 173}, {"order": "spins opposed in half of the Co–Co pairs at 2.40 Å, 1/4 of the Co–Mn pairs at 2.41 Å and none of the Mn–Mn pairs at 2.54 Å (1.0 to 1.3 μB on Co)", "energy_meV_per_magnetic_atom": 177}, {"order": "spins opposed in all of the Co–Co pairs at 2.40 Å, half of the Co–Mn pairs at 2.41 Å and none of the Mn–Mn pairs at 2.54 Å (0.8 μB on Co)", "energy_meV_per_magnetic_atom": 263}]}, "ground_state": {"method": "r²SCAN", "program": "dft", "energy_above_hull_meV_per_atom": 53}, "notes_on_the_results": {"notes": ["By their coarse meshes of k-points, the list's energies can be several meV off.", "The polarisation is averaged over about 0.1 eV, and is negative since it favours the minority spin.", "This is the lowest state found from 19 collinear starts. The list's distances and energies, per Mn or Co atom, are from rougher runs with fewer k-points, on the structure relaxed from parallel spins. With the two compared states relaxed and with the full k-points, the best other state whose large spins aren't parallel (spins opposed in all of the Mn–Mn pairs at 2.54 Å) lies 115 meV per Mn or Co atom higher. The list leaves out further states, from +180 up.", "The best other state, which lay at +184 meV per Mn or Co atom in the rougher runs, has relaxed into a structure that differs from the ground state's by a strain of up to 8.1% and shifts of up to 0.04 Å. A start with parallel spins that is relaxed from there reaches no clearly lower form."]}}